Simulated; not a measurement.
{"formula": "Tl2PbI4", "space_group": "C2/m", "property": "refractive index and optical absorption", "method": {"name": "r²SCAN with spin–orbit coupling, by independent particles, with the shift that would give HSE06's gap without the coupling, and without excitons, local fields or phonons", "program": "dft", "known_error": "In our tests it missed 15 measured gaps of compounds of Tl, Pb or Bi by 0.4 eV on average, mostly too low, and eight refractive indices were 4% too high."}, "notes": ["Each transition is smeared by 0.1 eV, which limits how well an onset is placed.", "If this is a halide perovskite, its gap with the coupling is far too narrow: in our tests by 0.5 eV with germanium, and in static cubic cells by 1.1 to 2.1 with tin and 1.5 with lead.", "The remaining notes are on the crystal's structure and ground state.", "Without spin–orbit coupling, the gap in r²SCAN+rVV10 of a halide of Tl or Pb is typically about 10% too narrow.", "With spin–orbit coupling a gap in r²SCAN+rVV10 is usually too narrow, so it needn't be nearer the real one than the gap without."], "caution": "Some of these results are doubtful; see the notes after them.", "structure": {"cell": {"a": 14.821, "b": 4.631, "c": 9.834, "beta": 121.97}, "sites": [["Tl", "4i", 0.3734, 0, 0.3161], ["Pb", "2a", 0, 0, 0], ["I", "4i", 0.0723, 0, 0.3686], ["I", "4i", 0.3281, 0, 0.9217]], "relaxed_in": "r²SCAN+rVV10", "starting_structure": "a calculated one from the Alexandria database"}, "values": {"refractive_index_at_long_wavelengths": 2.61, "electronic_permittivity": 6.8, "refractive_index_at_589_nm": 3.07, "refractive_index_at_589_nm_by_polarisation": {"at 15° from a": 2.96, "along b": 3.1, "at 17° from c": 3.15}, "birefringence_at_long_wavelengths": 0.103, "birefringence_at_589_nm": 0.193, "abbe_number": null, "onset_of_direct_absorption_at_1_per_μm_eV": 2.05, "onset_above_band_gap_eV": 0.29, "onset_of_direct_absorption_at_10_per_μm_eV": 2.56, "direct_absorption_at_589_nm_per_μm": 1.6, "efficiency_of_an_ideal_solar_cell_0.5_μm_thick_by_direct_absorption_percent": 22.2}, "ground_state": {"method": "r²SCAN+rVV10", "program": "dft", "energy_above_hull_meV_per_atom": 22, "magnetic_order": "none"}, "notes_on_the_results": {"notes": ["Every transition is moved up by 0.21 eV, which without the coupling would make the least direct gap 2.32 eV, as in HSE06. The coupling narrows r²SCAN's least direct gap by 0.56 eV, to 1.55 eV, which the shift makes 1.76 eV. It narrows r²SCAN's band gap by 0.56 eV, and the same change turns the 2.32 eV in HSE06 into 1.76 eV.", "The absorption at 589 nm is rough: near that height above the edge, a sum on this k-mesh without the coupling is up to 20% off the converged absorption. The absorption that is given below without the coupling is the converged one.", "Some polarisation reaches 1 per μm at 1.86 eV, and at 2.07 eV all of them do, a spread of 0.21 eV. The first polarisation lies perpendicular to the ab plane and the last at 14° from a, 77° apart. In between, the strongest absorption falls back to 1.1 per μm, at 2.02 eV.", "Up to 9 eV, the mean ε₂, smoothed by 0.1 eV, has a peak of 9.3 at 4.4 eV.", "Light of 589 nm lies above the direct gap, so the index there is the real part of a complex one, which we haven't tested and which can change fast with the wavelength. The mean index rises by 0.5912 from 656 to 486 nm, for an Abbe number of 3.5, which doesn't count, since the crystal absorbs at or near those wavelengths.", "Sunlight (AM1.5G) offers 20.7 mA/cm² above the band gap of 1.76 eV, of which a film 500 nm thick on a mirror, with no reflection at its front, absorbs 16.6. With only the radiative loss of a perfect absorber with that gap, a film's efficiency would be 22.2%.", "Without the coupling, by the same functional and shift, absorption would reach 1 per μm at 2.69 eV, which is 0.37 eV above its band gap of 2.32 eV; the spread between polarisations would be 0.58 eV; the index at 589 nm would be 2.73; a film's efficiency would be 9.4%.", "The remaining notes are on the crystal's structure and ground state.", "The crystal's relaxation moved far from the starting structure."]}, "run_times": {"this_property": ["r²SCAN single point, 2 runs (7 atoms): 13 s (36 k-points) and 26 s (144 k-points) on 4 vCPUs (Intel Xeon).", "r²SCAN single point with band energies, 2 runs (7 atoms, 36 k-points): 17 s (bands at 18 k-points) and 34 s (bands at 87 k-points) on 4 vCPUs (Intel Xeon).", "HSE06 single point with band energies (7 atoms, 36 k-points, bands at 5 k-points): 24 s on 16 vCPUs (Intel Xeon).", "r²SCAN+SOC single point with band energies (7 atoms, 36 k-points, with a search for the band edges over many further k-points): 19 s on 16 vCPUs (Intel Xeon).", "r²SCAN+SOC single point with independent-particle optics (7 atoms, 54 k-points, 1,458-point k-mesh for the optics, 204 bands): 4.7 min on 16 vCPUs (AMD EPYC).", "r²SCAN single point with independent-particle optics (7 atoms, 54 k-points, 1,458-point k-mesh for the optics, 102 bands): 2.1 min on 16 vCPUs (Intel Xeon).", "r²SCAN single point with independent-particle optics (7 atoms, 60 k-points, 102 bands, k·p interpolation between the k-points): 1.7 min on 4 vCPUs (Intel Xeon).", "Together these used 2.2 vCPU-hours."]}}